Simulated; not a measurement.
{"material": "amorphous La₀.₈Zr₀.₂O₁.₆ on Si₃Ge", "family": "amorphous insulators on silicon, germanium and other cubic channels", "design": {"channel": "Si3Ge", "host": "La", "guest": "Zr", "share": 0.2, "nitrogen": 0}, "what": "band alignment of amorphous La₀.₈Zr₀.₂O₁.₆ and Si₃Ge(001), as the mean of 10 stacks", "method": "A stack is periodic, with two abrupt interfaces on Si₃Ge(001), and has no native oxide, interlayer, hydrogen or fixed charge. The insulator has just enough extra anions to take the electrons of the faces' cut bonds. The channel is an unstrained, ordered cell of eight atoms, and not a random alloy. The insulator was melted and quenched between the faces by the learned potential PET-MAD, with every mass set to 25 u, under restraints that keep the channel whole, its back bonds free of anions, the anions apart and the film unpolarised. Then r²SCAN relaxed it for up to about eight steps at one k-point, with the channel's inner planes held, and lined up the two sides by the potentials at their atoms. The insulator's edges are medians over 6 cells of the glass alone, which PET-MAD quenched and r²SCAN relaxed. They are from PBE0 with 1/ε∞ of exact exchange, in one snapshot of PET-MAD's zero-point and 300 K vibrations. The channel's edges are HSE06's at r²SCAN's lattice, with the valence edge raised as spin–orbit coupling raises r²SCAN's. The code is our DFT code, but for the channel's lattice and spin–orbit shift and the glass's ε∞, which are VASP's. The optical permittivity is from r²SCAN in VASP.", "check_against_measurements": {"summary": "This method failed its check, against internal photoemission from one group on 12 channels and photoemission from seven groups on silicon. Between channels, a change in the insulator's conduction edge over the channel's valence edge was 0.68 eV off (root mean square), where 0.5 was allowed and predicting no change gives 0.70. A change of insulator was 0.69 eV off for electrons, against 0.64, and 0.87 for holes, against 0.92. Without silica, both were about twice as far off as predicting no change. Against internal photoemission, the conduction edges of insulators other than silica lay 0.5 eV too low on silicon, on average, and 0.5 eV too high on germanium. Barriers for holes were 0.7 eV too high on average, and Al₂O₃'s and HfO₂'s on silicon 0.9 to 2.3 eV too high. Nine of the alloy channels weren't compared, SiGe among them. The channel's gap, which the barrier for electrons subtracts, is unchecked, as are the density, the permittivity and the bonds.", "properties": {}}, "caveats": ["The potential feels no long-range field, and it sets where the ions near the interface end up, and so the interface's dipole. Melting eight pairs again in r²SCAN moved their mean barriers by up to 0.7 eV, and the standard errors leave that out.", "A stack has a gap if r²SCAN gives it over 0.3 eV at its one k-point. The others are averaged in, and the mean is unsound if they are the majority.", "By our own rule, a cell is partly crystallised if its cations' strongest Bragg peak is over half a perfect crystal's. Glassy ones have 0.15 to 0.4 of it, and some lie between.", "The hybrid's gaps of these glasses can miss those of real films by about 2 eV either way. Silica's is 9.9 eV against a measured 8.9 (Afanas'ev and Stesmans, 2000)."], "against_photoemission": "This very pair wasn't compared. In the check's AlLaO₃ on Si, the insulator's conduction edge over the channel's valence edge is within 0.1 eV of one group's measured value, and the barrier for holes is 0.36 eV above what follows from that group's gap of the insulator. In the check's LaLuO₃ on Si, the insulator's conduction edge over the channel's valence edge is 0.12 eV below one group's measured value, and the barrier for holes is 0.21 eV above what follows from that group's gap of the insulator. In the check's LaScO₃ on Si, the insulator's conduction edge over the channel's valence edge is 0.18 eV below one group's measured value, and the barrier for holes is within 0.1 eV of what follows from that group's gap of the insulator. This design may miss by another amount.", "percent_of_stacks_with_a_gap": 100.0, "channel_gap_ev": 0.915, "values": {"electron_barrier_ev": 2.069, "hole_barrier_ev": 2.49, "insulator_gap_ev": 5.475, "density_g_cm3": 6.028, "optical_permittivity": 4.279}, "standard_errors_of_sampling": {"electron_barrier_ev": 0.08, "hole_barrier_ev": 0.078, "insulator_gap_ev": 0.035, "density_g_cm3": 0.033, "optical_permittivity": 0.029}, "standard_deviation_between_stacks_ev": 0.243, "with_the_glass_edges_from": {"r2scan": {"electron_barrier_ev": 1.454, "hole_barrier_ev": 1.644}, "hse06": {"electron_barrier_ev": 1.789, "hole_barrier_ev": 2.32}, "dielectric_dependent_pbe0_at_rest": {"electron_barrier_ev": 2.099, "hole_barrier_ev": 2.62}}, "partly_crystallised_but_counted_with_the_rest": {"stacks": "0 of 10", "cells_of_the_glass": "2 of 6"}, "definitions": "The barrier for holes is the channel's valence edge less the insulator's, and that for electrons is the insulator's conduction edge less the channel's. By our own rule, the glass's valence edge passes over one filled level for every 20 anions, which in oxides usually puts it 0.2 to 0.7 eV under the highest, and with nitrogen can put it further. Its conduction edge passes over up to as many empty levels that are spread over fewer than ten atoms.", "run_times": ["r²SCAN and HSE06 on the channel's crystal in our DFT code (8 atoms): 120 s on 16 vCPUs (Intel Xeon).", "melt, quench and vibrations of the glass with PET-MAD, 6 runs (91 atoms): 1,679 to 1,784 s each on 4 vCPUs (AMD EPYC).", "r²SCAN relaxation of the glass in our DFT code, 6 runs (91 atoms): 136 to 759 s each on 16 vCPUs (AMD EPYC, Intel Xeon).", "levels of the glass in our DFT code, once with HSE06 and twice with dielectric-dependent PBE0, 6 runs (91 atoms): 269 to 463 s each on 16 vCPUs (AMD EPYC, Intel Xeon).", "melt and quench of the insulator on the channel with PET-MAD, 10 runs (208 atoms): 804 to 1,732 s each on 16 vCPUs (AMD EPYC, Intel Xeon).", "r²SCAN relaxation of the stack in our DFT code, 10 runs (208 atoms): 160 to 319 s each on 16 vCPUs (AMD EPYC, Intel Xeon)."]}